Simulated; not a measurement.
{"formula": "Co(H2PO2)Cl·H2O", "space_group": "Pbca", "property": "altermagnetism and spin splitting", "method": {"name": "r²SCAN+U+rVV10 (U = 2.3 eV on Co)", "program": "dft", "known_error": "Its classing of a given order agreed with a second analysis for all 137 antiferromagnets in our tests, and r²SCAN overstated the largest splitting by 40% in the one metal that we set against photoemission (Yang et al., arXiv:2405.12575)."}, "notes": ["These values belong to the calculated collinear order, which may well not be the real one, and another order would have others.", "The remaining notes are on the crystal's structure and ground state.", "In our tests on oxides, the gap in r²SCAN with a U missed measured ones by 0.5 eV on average, and was about as often too wide as too narrow.", "r²SCAN+U+rVV10 can choose the wrong magnetic order, or give one to a crystal that really has none."], "caution": "Some of these results are doubtful; see the notes after them.", "structure": {"cell": {"a": 7.392, "b": 12.852, "c": 9.408}, "sites": [["Co", "8c", 0.1164, 0, 0.145], ["H", "8c", 0.0707, 0.5885, 0.0775], ["H", "8c", 0.1364, 0.7154, 0.284], ["H", "8c", 0.1989, 0.5902, 0.9407], ["H", "8c", 0.202, 0.2265, 0.4854], ["P", "8c", 0.2262, 0.656, 0.387], ["O", "8c", 0.0835, 0.5891, 0.4619], ["O", "8c", 0.118, 0.0958, 0.3205], ["O", "8c", 0.1965, 0.594, 0.0438], ["Cl", "8c", 0.1235, 0.1042, 0.7355]], "relaxed_in": "r²SCAN+U+rVV10 (U = 2.3 eV on Co)", "starting_structure": "a measured one from the Crystallography Open Database"}, "values": {"is_altermagnet": true, "largest_spin_moment_within_a_sphere_μB": 2.61, "wave_type": "d", "mean_splitting_in_the_top_1_eV_of_filled_states_eV": 0.012, "mean_splitting_in_the_bottom_1_eV_of_empty_states_eV": 0.004, "largest_splitting_in_those_filled_states_eV": 0.083, "is_clearly_below_other_sorts_of_order": false, "best_other_order_less_best_altermagnet_meV_per_magnetic_atom": 0.0}, "ground_state": {"method": "r²SCAN+U+rVV10", "program": "dft", "energy_above_hull_meV_per_atom": 15, "magnetic_order": "antiferromagnetic"}, "notes_on_the_results": {"notes": ["In the calculated order, spins are parallel out to 3.23 Å, and opposed in all of the Co–Co pairs at 4.19 Å and in all at 5.10 Å. The real crystal's pattern can be another.", "It is an altermagnet, of d-wave type. No translation or inversion takes one spin's atoms to the other's, but a twofold screw rotation does. So the two spins' bands are split, with a sign that changes across two surfaces through Γ. Of the orders that were searched, the best that isn't an altermagnet lies within 0.5 meV per Co of it, which is too close to rank. That compares the best order of each sort on the structure and k-points of the search's rougher runs, and so leaves out what each gains by relaxing. The two oppose about the same shares of the near pairs of spins, so a list of orders by those shares may show them as one. An order that alternates from cell to cell is no altermagnet. For each of the 7 distinct ways to double the cell, the one that is most like this order was also run, with no atom moved from this order's own relaxed structure. The lowest of those, which alternates across the (010) planes, lies within 0.5 meV per Co of it, which is too close to rank. The energy that is given for the best other order counts the lowest of the doubled cells too.", "The splittings leave out spin–orbit coupling, and are between each band and the same band of the other spin at its k-point. A mean splitting is over a mesh of 251 k-points that is skewed to keep off the planes where symmetry allows no splitting. The largest splitting found in the top 1 eV of the filled states is 0.083 eV, between −0.58 and −0.50 eV from the valence top, at a point near k = (0.23, 0.02, 0.31). Bands are paired in order of energy, which understates a splitting where they cross. Here k is in the reciprocal axes of the conventional cell.", "The remaining notes are on the crystal's structure and ground state.", "The lowest calculated mixture of competing phases rests on the fitted energy of Co, with which that metal's compounds are usually off by 0.1 eV for each of its atoms, and seldom by over 0.3. Alloys and other metal-rich compounds of Co are left out in r²SCAN+U+rVV10, and one of them might lower the mixture."]}, "run_times": {"this_property": ["r²SCAN+U+rVV10 single point with band energies (80 atoms, 48 k-points, bands at 125 k-points, spin-polarised): 2.5 min on 16 vCPUs (AMD EPYC).", "r²SCAN+U+rVV10 single point, 8 runs (spin-polarised): from 92 s (80 atoms, 32 k-points) to 4.1 min (160 atoms, 16 k-points) on 16 vCPUs, summing to 24 min.", "Together these used 7.0 vCPU-hours."]}}